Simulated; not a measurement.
{"formula": "SrBi4Fe5O15", "space_group": "P1", "property": "magnetic ground state among collinear orders", "method": {"name": "r²SCAN+U (U = 2.5 eV on Fe)", "program": "dft", "known_error": "On oxides and halides with a U in our tests, it told rightly whether a magnet has a net moment or is an antiferromagnet in 158 of 184, missed measured ordered moments by 0.3 μB on average, and gave an order to 10 of 11 that really have none. Its competing phases and elements may have used any of our builds. Put on one zero, their energies agreed within 0.13 meV per atom in nine of ten, but about one magnetic run in fifty ended in another state."}, "notes": ["The moments are spins alone, and a site's is that within a sphere whose radius is about 0.4 of its atom's shortest bond.", "A label such as Fe1 counts that element's sites, in the structure's order.", "The values with spin–orbit coupling rest on a further run, with no atom moved and the spins started along c. All the others leave it out.", "In our tests on oxides, the gap in r²SCAN with a U missed measured ones by 0.5 eV on average, and was about as often too wide as too narrow."], "caution": "Some of these results are doubtful; see the notes after them.", "structure": {"cell": {"a": 5.346, "b": 7.036, "c": 9.986, "alpha": 113.95, "beta": 102.93, "gamma": 91.6}, "sites": [["Sr", "1a", 0.0057, -0.0076, 0.0233], ["Bi", "1a", 0.2543, 0.798, 0.4465], ["Bi", "1a", 0.452, 0.5977, 0.8583], ["Bi", "1a", 0.6413, 0.3804, 0.2525], ["Bi", "1a", 0.8501, 0.1722, 0.646], ["Fe", "1a", 0.181, 0.287, 0.4118], ["Fe", "1a", 0.3929, 0.0927, 0.8195], ["Fe", "1a", 0.5696, 0.9025, 0.2094], ["Fe", "1a", 0.7805, 0.6878, 0.6175], ["Fe", "1a", 0.9852, 0.4941, 1.0217], ["O", "1a", 0.0187, 0.3988, 0.1704], ["O", "1a", 0.0593, 0.9148, 0.6669], ["O", "1a", 0.1462, 0.302, 0.87], ["O", "1a", 0.2263, 0.1839, 0.5588], ["O", "1a", 0.2712, 0.7133, 0.0786], ["O", "1a", 0.3691, 0.123, 0.2647], ["O", "1a", 0.4468, 0.5268, 0.4688], ["O", "1a", 0.4744, -0.0159, 0.9614], ["O", "1a", 0.5606, 0.9238, 0.6603], ["O", "1a", 0.6236, 0.8388, 0.3798], ["O", "1a", 0.657, 0.3255, 0.8697], ["O", "1a", 0.7485, 0.7151, 0.0731], ["O", "1a", 0.8219, 0.636, 0.7882], ["O", "1a", 0.8452, 0.1138, 0.2631], ["O", "1a", 0.9403, 0.5027, 0.4647]], "relaxed_in": "r²SCAN+U (U = 2.5 eV on Fe)", "starting_structure": "a calculated one from the Materials Project"}, "values": {"magnetic_order": "ferrimagnetic", "kind_of_order_is_decided_in_this_method": true, "net_moment_μB_per_formula_unit": 4.0, "magnetisation_T": 0.14, "site_moments_μB": {"Fe1": -3.77, "Fe2": -3.74, "Fe3": 3.41, "Fe4": 3.76, "Fe5": 3.7, "O1": 0.2, "O4": -0.2, "O5": 0.04, "O6": -0.05, "O8": -0.2, "O10": 0.22, "O13": 0.18, "O14": -0.04}, "with_spin_orbit": {"sizes_of_spin_moments_μB": {"Fe": {"from": 3.41, "to": 3.77}, "O": {"from": 0.0, "to": 0.22}}, "net_spin_moment_μB_per_formula_unit": 3.99}, "without_it_on_the_same_k_points": {"sizes_of_spin_moments_μB": {"Fe": {"from": 3.41, "to": 3.77}, "O": {"from": 0.0, "to": 0.22}}, "net_spin_moment_μB_per_formula_unit": 4.0}, "list_of_orders": [{"order": "the ground state's order (spins opposed in all of the Fe1–Fe3 pairs at 3.69 Å, none of the Fe3–Fe5 pairs at 3.74 Å, all of the Fe2–Fe4 pairs at 3.75 Å, all of the Fe2–Fe5 pairs at 3.75 Å and all of the Fe2–Fe3 pairs at 4.69 Å)", "energy_meV_per_magnetic_atom": -72}, {"order": "spins opposed in none of the Fe1–Fe3 pairs at 3.69 Å, all of the Fe3–Fe5 pairs at 3.74 Å, all of the Fe2–Fe4 pairs at 3.75 Å, all of the Fe2–Fe5 pairs at 3.75 Å and all of the Fe2–Fe3 pairs at 4.69 Å", "energy_meV_per_magnetic_atom": -65}, {"order": "spins opposed in all of the Fe1–Fe3 pairs at 3.69 Å, none of the Fe3–Fe5 pairs at 3.74 Å, all of the Fe2–Fe4 pairs at 3.75 Å, all of the Fe2–Fe5 pairs at 3.75 Å and none of the Fe2–Fe3 pairs at 4.69 Å", "energy_meV_per_magnetic_atom": -64}, {"order": "spins opposed in all of the Fe1–Fe3 pairs at 3.69 Å, all of the Fe3–Fe5 pairs at 3.74 Å, all of the Fe2–Fe4 pairs at 3.75 Å, all of the Fe2–Fe5 pairs at 3.75 Å and all of the Fe2–Fe3 pairs at 4.69 Å", "energy_meV_per_magnetic_atom": -56}, {"order": "parallel spins", "energy_meV_per_magnetic_atom": 0}]}, "ground_state": {"method": "r²SCAN+U", "program": "dft", "energy_above_hull_meV_per_atom": 37}, "notes_on_the_results": {"notes": ["By their coarse meshes of k-points, the list's energies can be several meV off.", "The crystal's relaxation moved far from the starting structure.", "Spins are opposed in all of the Fe1–Fe3 pairs at 3.67 Å and in all of the Fe2–Fe4 pairs at 3.74 Å. The pairs that O bridges at over 140° are Fe–O–Fe at 3.67 Å (146°) and 3.84 Å (146°), all opposed; Fe–O–Fe at 3.77 Å (143 to 155°), 4/5 opposed; and Fe–O–Fe at 3.81 Å (149 to 152°), half opposed.", "This is the lowest state found from 53 collinear starts. The list's distances and energies, per Fe, are from rougher runs with fewer k-points, on the structure relaxed from parallel spins. With the two compared states relaxed and with the full k-points, this state lies 95 meV per Fe below parallel spins. The list leaves out further states, from −63 up.", "The electrons with a U may settle in several states, and this is the lowest that a search found in this cell."]}}